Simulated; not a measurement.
{"formula": "CeSc3Ru3", "space_group": "R3m", "property": "electric field gradients and quadrupole couplings", "method": {"name": "r²SCAN", "program": "dft", "known_error": "In our tests on 74 crystals, 83 quadrupole couplings of various elements lay typically 10% from the measured ones, and within 25% four times in five, though small ones can be far off."}, "notes": ["The gradients are for atoms at rest. Vzz is the tensor's principal value of largest size. A coupling is the size of eQVzz/h, for the isotope's tabulated quadrupole moment Q (Stone, IAEA, INDC(NDS)-0833, 2021).", "Spin–orbit coupling is left out, which can move the gradients at and beside Ce. In our tests it moved some heavy elements' by next to nothing, and Bi's in Bi₂Se₃ by over half.", "The remaining notes are on the crystal's structure and ground state.", "r²SCAN leaves the 4f electron of trivalent Ce at the Fermi level, which can make an insulator a metal. A partly filled 4f shell has several states in r²SCAN, and a calculation can end in one that is up to 0.1 eV per atom above the lowest."], "caution": "Some of these results are doubtful; see the notes after them.", "values": {"sites": {"Ce": {"Vzz_1e21_V_per_m2": null}, "Sc": {"Vzz_1e21_V_per_m2": 4.83, "asymmetry": 0.38, "Vzz_axis": "at right angles to c", "isotope": "45Sc", "quadrupole_coupling_size_MHz": 25.7, "highest_NQR_line_MHz": 5.42}, "Ru": {"Vzz_1e21_V_per_m2": 15.0, "asymmetry": 0.17, "isotope": "101Ru", "quadrupole_coupling_size_MHz": 167, "highest_NQR_line_MHz": 49.8}}}, "structure": {"cell": {"a": 9.025, "c": 5.651}, "sites": [["Ce", "3a", 0, 0, 0], ["Sc", "9b", 0.1374, 0.8626, 0.4637], ["Ru", "9b", 0.1599, 0.8401, 0.9467]], "relaxed_in": "r²SCAN", "starting_structure": "a calculated one from the Alexandria database"}, "ground_state": {"method": "r²SCAN", "program": "dft", "energy_above_hull_meV_per_atom": 4, "magnetic_order": "none"}, "notes_on_the_results": {"notes": ["In 10²¹ V/m², Vzz comes out as −19.7 (asymmetry 0.00) at Ce. That isn't given as a value, since the f shell may be partly filled, and this calculation can't be relied on for which of its orbitals are filled.", "At Ru, a coarser mesh of k-points may change the gradient by up to a quarter, or by 0.04 × 10²¹ V/m² where it is small."]}, "run_times": {"this_property": ["r²SCAN single point with electric field gradients (7 atoms, 15×15×15 k-mesh): 69 s on 16 vCPUs (Intel Xeon).", "r²SCAN single point with electric field gradients (7 atoms, 1,372 k-points): 2.2 min on 4 vCPUs (Intel Xeon).", "Together these used 27 vCPU-minutes."]}}